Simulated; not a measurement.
{"formula": "SiC", "space_group": "F-43m", "property": "a dopant's or impurity's charge states, levels and formation energy", "of": {"defect": "Rh on C's site"}, "series": ["Guests on C's site in SiC (F-43m)", "Rh on C's site in different crystals"], "results": {"r²SCAN": {"method": {"name": "r²SCAN supercell at one k-point, searched from several starting structures in PBEsol, corrected for its size, and set against HSE06's band edges, with the energies of the states that are stable or nearly so from a larger supercell of 144 atoms", "program": "VASP 6.6.1 for the supercells and the alignment of the band edges, and our DFT code for the host's permittivities, gap in HSE06 and competing phases, with our own scripts for the search, the relaxations and the size correction", "known_error": "As it's run here, against 33 measured levels of 4d and 5d metals on a site (21 in Si or Ge), this method was 0.18 eV off on average, or 14% of the gap (35% at worst), and mostly too high, where guessing mid-gap is 26% off. Any that it didn't find in the gap (5) count as at its edge. That passed our mark. The tests of the method as it's run here weren't blind: the calculation, and our rules for which values count, were refined after results on those cases had been seen, though nothing was fitted to them. Formation energies were checked only for 8 interstitial 3d metals in Si, and were 0.43 eV (16%) from measured ones on average, and mostly too low.", "formation_energies": "They are VASP's, all lowered by 0.13 eV, which is our DFT code's difference from it on single points at a charge of +1, each with its own elements. That is because VASP's PAW files here are lighter."}, "values": {"host_band_gap_in_HSE06_eV": 2.23, "stable_charges": [1, 0], "transition_levels": [{"charges": "+1/0", "rests_on": "a hydrogen-like model with r²SCAN's band mass", "above_valence_band_eV": 2.19, "below_conduction_band_eV": 0.04, "kind": "shallow donor"}], "formation_energy_with_fermi_level_at_valence_band_top_eV": {"+1": 3.0, "0": 5.19, "-1": 7.79}, "formation_energy_with_fermi_level_in_mid_gap_eV": 4.12, "growth_for_these_energies": {"favours_the_defect": "most", "chemical_potentials_from_elements_at_0_K_eV": {"Rh": -1.1, "C": 0.0}, "in_equilibrium_with": ["solid RhSi from the Materials Project"]}}, "bader_charges": {"method": "Bader's partition of r²SCAN's density in our DFT code, on VASP's structures and spins, in units of e. They are usually much smaller than formal charges.", "by_the_cell's_charge": {"+1": {"guest": -1.94, "atom_that_it_replaces": -2.89, "nearest_neighbours": [{"element": "Si", "count": 4, "mean_charge": 2.74, "in_the_perfect_crystal": 2.89}]}}}, "second_code": {"method": "Our DFT code repeated the stable states in r²SCAN as single points on VASP's structures and spins, with its own PAW files and its own energies of the elements. It then searched each for a lower electronic state, with the spin free and the atoms held. The structures, the band edges, any change in a larger supercell and any hydrogen-like estimate are taken from the first calculation, so those aren't checked.", "formation_energy_from_the_elements_in_mid_gap": {"VASP_eV": 3.14, "dft_eV": 3.02, "difference_as_percent": -4.0}, "search_by_charge": {"+1": "It found no state more than 0.05 eV lower."}}}, "HSE06": {"method": {"name": "HSE06 supercell at one k-point, with the atoms relaxed from where r²SCAN left them after a search in PBEsol, and corrected for its size, with r²SCAN's changes of energy in a larger supercell of 144 atoms", "program": "Our DFT code, after the semilocal runs in VASP 6.6.1, with our own scripts for the search, the relaxations and the size correction", "known_error": "As it's run here, against 33 measured levels of 4d and 5d metals on a site (21 in Si or Ge), this method was 0.12 eV off on average, or 10% of the gap (32% at worst), and mostly too high, where guessing mid-gap is 26% off. Any that it didn't find in the gap (6) count as at its edge. That passed our mark. The tests of the method as it's run here weren't blind: the calculation, and our rules for which values count, were refined after results on those cases had been seen, though nothing was fitted to them."}, "values": {"host_band_gap_eV": 2.23, "stable_charges": [1, 0], "transition_levels": [{"charges": "+1/0", "rests_on": "a hydrogen-like model with r²SCAN's band mass", "above_valence_band_eV": 2.19, "below_conduction_band_eV": 0.04, "kind": "shallow donor"}]}, "second_code": {"method": "For a random sample, VASP repeated this study in HSE06 with its own PAW files, from the same structures of r²SCAN's, which it relaxed. It shares the host's gap, the step from the supercell's k-point to the valence-band top, the permittivity and r²SCAN's changes in a larger supercell. It tried only the spins that r²SCAN had, and made no search for a lower state.", "formation_energy_from_the_elements_in_mid_gap": {"dft_eV": 2.77, "VASP_eV": 2.8, "difference_as_percent": 0.9}, "result": "Neither code has a settled deep level."}}, "DD-RSH-CAM": {"method": {"name": "DD-RSH-CAM supercell at one k-point, with the atoms relaxed from where r²SCAN left them after a search in PBEsol, and corrected for its size, with r²SCAN's changes of energy in a larger supercell of 144 atoms", "program": "Our DFT code, after the semilocal runs in VASP 6.6.1, with our own scripts for the search, the relaxations and the size correction", "known_error": "As it's run here, against 31 measured levels of 4d and 5d metals on a site (21 in Si or Ge), this method was 0.17 eV off on average, or 13% of the gap (32% at worst), and mostly too high, where guessing mid-gap is 25% off. Any that it didn't find in the gap (6) count as at its edge. That passed our mark. It gave no value for 2 more. The tests of the method as it's run here weren't blind: the calculation, and our rules for which values count, were refined after results on those cases had been seen, though nothing was fitted to them."}, "values": {"host_band_gap_eV": 2.44, "stable_charges": [1, 0], "transition_levels": [{"charges": "+1/0", "above_valence_band_eV": 2.39, "below_conduction_band_eV": 0.06, "doubt": "One of its states may have a widely spread carrier, so it is less sure"}]}, "second_code": {"method": "For a random sample, VASP repeated this study in DD-RSH-CAM with its own PAW files, from the same structures of r²SCAN's, which it relaxed. It shares the host's gap, the step from the supercell's k-point to the valence-band top, the permittivity and r²SCAN's changes in a larger supercell. It tried only the spins that r²SCAN had, and made no search for a lower state.", "levels_above_valence_band": {"(+1/0)": {"dft_eV": 2.39, "VASP_eV": 2.39, "difference_as_percent_of_the_gap": 0.2}}}}}, "agreement": "The functionals r²SCAN, HSE06 and DD-RSH-CAM agree that this defect can turn positive (a donor level), and that it is stable at a charge of +1 and 0. A level counts here however deep it is, and needn't dope the crystal. The one level that can be compared is (+1/0): r²SCAN, HSE06 and DD-RSH-CAM put it 98%, 98% and 98% of the way up their gaps, and differ by under 1% of the gap. In r²SCAN and HSE06 it is taken as shallow, with a hydrogen-like model's depth. These results aren't independent: the hybrids start from r²SCAN's structures and spins, or from each other's, and try no other charge, and r²SCAN takes HSE06's band edges.", "formation_energy_from_the_elements_in_mid_gap": {"about": "The guest comes from its element at 0 K, and any atom that it replaces returns to its own, so no compound limits their chemical potentials. The Fermi level is in the middle of HSE06's gap, and each method has its own lowest charge there. The elements have r²SCAN's structures and magnetic orders in each method, but for weak moments and moves worth under 0.05 eV, and any change that r²SCAN found in a larger supercell is added in each. Unless it's noted otherwise, the r²SCAN and rev-vdW-DF2 values are VASP's, shifted by our DFT code's difference from it on single points in r²SCAN. The HSE06 value comes from the same code and supercells as its levels, with no dispersion forces. The rev-vdW-DF2 value comes from single points in VASP on r²SCAN's structures and spins, at each charge within 0.5 eV of the lowest in r²SCAN. HSE06's and rev-vdW-DF2's formation energies haven't been checked against measurements. HSE06's value rests on elemental Rh, and a hybrid is poorly suited to a metal with partly filled d bands.", "r²SCAN": {"program": "VASP, shifted towards our DFT code", "charge": 1, "energy_eV": 3.02}, "HSE06": {"program": "our DFT code", "charge": 1, "energy_eV": 2.77, "by_charge_with_fermi_level_at_valence_band_top_eV": {"+1": 1.66}}, "rev-vdW-DF2": {"program": "VASP, shifted towards our DFT code", "charge": 1, "energy_eV": 3.07}, "agreement": {"on_the_sign": "they agree", "spread_eV": 0.3, "spread_as_percent_of_the_mean_size": 10}}, "explaining_quantities": {"about": "These are for the first supercell, and the charges that came out stable, except those whose energy is only an estimate. Each functional relaxes from the last one's structure, and stops once it's predicted to gain under 8 meV more (16 in r²SCAN, after its first step), so distances may be a few hundredths of an Å off its own minimum, or still the last one's. One k-point can split bonds that should be equal, by as much as 6% for a soft centre in a narrow gap, and so a splitting of that size doesn't show a real distortion. A guest's move off its site may be false too. Orbitals are Kohn–Sham ones at the supercell's one k-point, which misses the band edges, and count from that functional's own valence-band top with no correction for the cell's charge, so they aren't transition levels. The nearest atoms needn't all be bonded.", "host_band_edges_on_r²SCAN's_structure_with_the_mean_potentials_aligned": {"r²SCAN": {"valence_band_top_eV": 0.0, "conduction_band_bottom_eV": 1.72}, "HSE06": {"valence_band_top_eV": -0.49, "conduction_band_bottom_eV": 1.74}}, "host_static_permittivity_in_r²SCAN_principal_values": [9.9, 9.9, 9.9], "r²SCAN": {"moments_and_shares": "within VASP's atomic spheres", "nearest_atoms_of_the_replaced_atom_Å": {"Si": [1.89, 1.89, 1.89, 1.89]}, "by_charge": {"+1": {"no_atom_moved_in_this_functional": true, "nearest_atoms_Å": {"Si": [2.18, 2.18, 2.19, 2.19]}, "guest_off_its_site_Å": 0.01, "largest_move_of_a_host_atom_Å": 0.3, "the_cell's_moment_μB": 0, "highest_filled_orbital": {"eV": -0.19, "percent_on_the_guest": 20}, "lowest_empty_orbital": {"eV": 2.28, "percent_on_the_guest": 24}}}}, "HSE06": {"moments_and_shares": "Hirshfeld's and Voronoi's, in our DFT code", "nearest_atoms_of_the_replaced_atom_Å": {"Si": [1.89, 1.89, 1.89, 1.89]}, "by_charge": {"+1": {"nearest_atoms_Å": {"Si": [2.17, 2.17, 2.17, 2.17]}, "guest_off_its_site_Å": 0.0, "largest_move_of_a_host_atom_Å": 0.28, "the_cell's_moment_μB": 0, "highest_filled_orbital": {"eV": -0.11, "percent_on_the_guest": 13}, "lowest_empty_orbital": {"eV": 2.83, "percent_on_the_guest": 7}}}}, "DD-RSH-CAM": {"moments_and_shares": "Hirshfeld's and Voronoi's, in our DFT code", "nearest_atoms_of_the_replaced_atom_Å": {"Si": [1.89, 1.89, 1.89, 1.89]}, "by_charge": {"+1": {"nearest_atoms_Å": {"Si": [2.17, 2.17, 2.17, 2.18]}, "guest_off_its_site_Å": 0.0, "largest_move_of_a_host_atom_Å": 0.29, "the_cell's_moment_μB": 0, "highest_filled_orbital": {"eV": -0.07, "percent_on_the_guest": 14}, "lowest_empty_orbital": {"eV": 3.09, "percent_on_the_guest": 6}}, "0": {"nearest_atoms_Å": {"Si": [2.2, 2.2, 2.2, 2.2]}, "guest_off_its_site_Å": 0.42, "largest_move_of_a_host_atom_Å": 0.73, "the_cell's_moment_μB": 1, "moment_on_the_guest_μB": 0.04, "highest_filled_orbital": {"eV": 1.59, "percent_on_the_guest": 4}, "lowest_empty_orbital": {"eV": 2.9, "percent_on_the_guest": 4}}}}}, "structure": {"host": {"relaxed_in": "r²SCAN", "relaxed_by": "our DFT code", "cell": {"a": 4.357}, "sites": [["Si", "4a", 0, 0, 0], ["C", "4c", 0.25, 0.25, 0.25]], "starting_structure": "a measured one from the Crystallography Open Database"}, "defect_in_r²SCAN": {"supercell_vectors_Å": [[0.0, -4.357, 8.713], [8.713, 0.0, 4.357], [-4.357, 8.713, 0.0]], "the_16_nearest_atoms_from_the_guest_by_charge_Å": {"+1": [["Si", -1.26, 1.26, 1.26], ["Si", 1.26, 1.26, -1.27], ["Si", -1.27, -1.26, -1.26], ["Si", 1.26, -1.27, 1.26], ["C", 2.22, 2.21, 0.0], ["C", 0.01, 2.22, 2.22], ["C", 2.21, -0.01, -2.22], ["C", 2.22, 0.0, 2.22], ["C", -2.22, -0.01, 2.22], ["C", -0.01, 2.22, -2.23], ["C", 0.0, -2.23, -2.21], ["C", -2.22, 2.22, -0.01], ["C", -2.22, -2.22, 0.01], ["C", -2.23, 0.0, -2.22], ["C", 2.22, -2.23, -0.01], ["C", -0.01, -2.23, 2.23]]}}}, "notes": {"on all the methods": ["Charges from +3 to −3 were calculated, in a supercell of 72 atoms whose images lie 9.7 Å apart. There, at one mean-value k-point, away from Γ, VASP relaxed 54 defect structures with PBEsol, and then, with r²SCAN, the best at each charge that the defect held. A relaxation stops, often at its first step in the second functional, once it is predicted to gain under 4 meV more in the first or 8 meV in the second (16 after its first step), and that gain is counted. One that runs out of steps may have up to 50 meV left. The size correction (after Kumagai and Oba) uses a static permittivity of 9.9. Of the structures in PBEsol, 28 began from random distortions, at charges of +1, 0 and −1. Where PBEsol left other forms near the best there, the lowest few were relaxed in r²SCAN too. Last, three in PBEsol began from the best structure of a nearby charge. That stage found no clearly lower state that is counted. Its best at +3 and +2 was so far from stable in PBEsol that it was taken no further.", "Only the nearest neighbours are listed, so longer bonds may be left out.", "Every value leaves out spin–orbit coupling, which in r²SCAN hardly changes the host's gap.", "The host was relaxed with its symmetry kept. On a coarser k-mesh that both codes took, VASP's gap with the supercell's PAW files differs from our DFT code's in HSE06 by +0.004 eV (+0.2%), and in DD-RSH-CAM by +0.025 eV (+1.0%).", "DD-RSH-CAM's share of exact exchange comes from the electronic permittivity in r²SCAN, and wasn't made self-consistent. Fitted to the screening in the random-phase approximation on r²SCAN's bands, its inverse range is 1.45 Å⁻¹.", "The search can still miss a lower structure. In 91 settled defects of a random sample, twelve further random starting structures at each charge that they held lowered the least energy at some Fermi level by over 0.1 eV in 11, in r²SCAN's first supercell. The median of those falls was 0.4 eV (17% of the gap), and the largest 1.9 eV. Counting unstable charges too, 27 of 424 states fell by over 0.1 eV. This record's values include no such further random structures.", "To scale any error here, 0.1 eV is 4.5% of this crystal's gap in HSE06. The tests and other runs of ours that the methods' notes cite mostly used earlier builds of the programs."], "on r²SCAN": ["Aligned by the mean electrostatic potential, HSE06's valence-band top lies 0.49 eV below r²SCAN's, and its conduction-band bottom 0.01 eV above r²SCAN's, whose gap is 1.72 eV with the supercell's settings. Unless it is said below, a deep level stays put while those edges move, so its depth changes by that edge's shift.", "With r²SCAN, VASP also relaxed the states that are stable or nearly so in a larger supercell, of 144 atoms whose images lie 12.7 Å apart, and corrected them likewise. That changed their energies by −0.03 eV at +1, +0.04 eV at 0 and +0.06 eV at −1. The results include those changes, while the structures are the first cell's. Any other charge takes the change of the nearest one that was repeated. Counting from the valence-band top, the first cell alone gave (+1/0) shallow, about 0.041 eV from the conduction-band bottom by a hydrogen-like model.", "The level (+1/0) is shallow: no deeper state of its electron was found by a search that began in PBEsol, and a hydrogen-like model with a calculated band mass of 0.29 free-electron masses binds it by roughly 0.041 eV. No negative state was found to be stable in the gap (though the crossing (+1/−1) lies only 0.16 eV inside the conduction band).", "At a charge of +1, it has 4 Si at 2.19 Å, where C had 4 Si at 1.89 Å.", "At a charge of −1 it or the atoms near it can rearrange, but the best such structure that was found misses being stable by 0.37 eV where it comes nearest: it has 4 Si at 2.21 to 2.26 Å, where C had 4 Si at 1.89 Å, and lies 0.5 Å off the site, and one Si atom has moved 0.9 Å away from the defect's site.", "Where Rh has a partly filled d or f shell, its levels are less sure, since r²SCAN misplaces such a shell.", "The supercell's shape and volume were held, and the strain around this Rh reaches its images, so the formation energies may be too high or too low.", "The chemical potentials rest on energies at 0 K in r²SCAN, by our DFT code, of the elements, the host and any competing phases, each relaxed within its symmetry and searched for lower magnetic states in small cells. Those phases were picked from lists of known and predicted crystals by earlier calculations and learned potentials' estimates, so one may have been missed. Unmeasured cells that seem to be only the host with a little of the guest weren't counted.", "The formation energy depends only on the difference between the two chemical potentials, and other pairs may give the same."], "on HSE06": ["Our DFT code then relaxed the perfect cell and three of the defect's structures in HSE06, on the same lattice. The perfect cell's atoms hardly moved. The valence-band top is the perfect cell's highest level, moved by HSE06's step from its k-point to the true top, and the gap of 2.2 eV is HSE06's by our DFT code.", "At each structure's end our DFT code searched for a lower electronic state, with the net spin free. The atoms were held in that search, so it can miss a state that is lower only once they have moved. For the states that count it found none more than 0.03 eV lower.", "With r²SCAN, VASP also relaxed the states that are stable or nearly so in a larger supercell, of 144 atoms whose images lie 12.7 Å apart, and corrected them likewise. That changed their energies by −0.03 eV at +1, +0.04 eV at 0 and +0.06 eV at −1. HSE06 wasn't run in that cell, and its energies at those charges are given the same changes. Any other charge takes the change of the nearest one that was repeated.", "As the Fermi level rises through the gap, the defect's charge goes from +1 to 0. (+1/0) is shallow: no deeper state of its electron was found, and a hydrogen-like model with a calculated band mass of 0.29 free-electron masses binds it by roughly 0.041 eV. No negative state was found to be stable in the gap (though the crossing (+1/−1) lies only 0.06 eV inside the conduction band).", "Counting from the valence-band top, the study from r²SCAN's energies, in the same gap, has (+1/0) shallow, about 0.041 eV from the conduction-band bottom by a hydrogen-like model.", "At a charge of +1, it has 4 Si at 2.17 Å, where C had 4 Si at 1.89 Å.", "At a charge of −1 it can rearrange, but the best such structure that was found misses being stable by 0.16 eV where it comes nearest: it has 4 Si at 2.22 Å, where C had 4 Si at 1.89 Å, and lies 0.5 Å off the site, and one Si atom has moved 0.9 Å away from the defect's site.", "The defect's own relaxation in HSE06 gained 0.01 eV at +1, 0.01 eV at 0 and 0.02 eV at −1.", "Where Rh has a partly filled d or f shell, its levels are less sure, since its starting structures and spins come from semilocal functionals, and a hybrid too can misplace such a shell.", "A shallow level's depth isn't the hybrid's own, since the model takes the mass and permittivity that the study in r²SCAN used."], "on DD-RSH-CAM": ["Our DFT code then relaxed the perfect cell and three of the defect's structures in DD-RSH-CAM, on the same lattice. The perfect cell's atoms hardly moved. The valence-band top is the perfect cell's highest level, moved by DD-RSH-CAM's step from its k-point to the true top, and the gap of 2.4 eV is DD-RSH-CAM's by our DFT code. DD-RSH-CAM's share of exact exchange falls from 100% at short range to 15% at long range, which is the inverse of the crystal's electronic permittivity, and is half way between at 0.3 Å.", "A carrier that is widely spread in r²SCAN isn't shown to be localised in the hybrid. Such an electron's level is less sure, and for interstitial 3d metals in Si has come out too shallow.", "At each structure's end our DFT code searched for a lower electronic state, with the net spin free. The atoms were held in that search, so it can miss a state that is lower only once they have moved. For the states that count it found none more than 0.03 eV lower.", "With r²SCAN, VASP also relaxed the states that are stable or nearly so in a larger supercell, of 144 atoms whose images lie 12.7 Å apart, and corrected them likewise. That changed their energies by −0.03 eV at +1, +0.04 eV at 0 and +0.06 eV at −1. DD-RSH-CAM wasn't run in that cell, and its energies at those charges are given the same changes. Any other charge takes the change of the nearest one that was repeated.", "As the Fermi level rises through the gap, the defect's charge goes from +1 to 0. (+1/0) lies 2.39 eV above the valence-band top and 0.06 eV below the conduction-band bottom. No negative state was found to be stable in the gap (though the crossing (0/−1) lies only 0.05 eV inside the conduction band).", "Counting from the valence-band top, the study from r²SCAN's energies, in HSE06's gap of 2.2 eV, has (+1/0) shallow, about 0.041 eV from the conduction-band bottom by a hydrogen-like model.", "At a charge of 0, with one unpaired electron, it has 4 Si at 2.20 Å, where C had 4 Si at 1.89 Å, and lies 0.4 Å off the site, and one Si atom has moved 0.7 Å away from the defect's site. At a charge of +1, it has 4 Si at 2.17 Å, where C had 4 Si at 1.89 Å.", "The defect's own relaxation in DD-RSH-CAM gained 0.01 eV at +1, 0.02 eV at 0 and 0.02 eV at −1.", "Where Rh has a partly filled d or f shell, its levels are less sure, since its starting structures and spins come from semilocal functionals, and a hybrid too can misplace such a shell."]}, "run_times": ["HSE06 single point, with a search for lower states, in our DFT code (72 atoms): 85 s on 8 vCPUs (AMD EPYC).", "HSE06 relaxation, with a search for lower states, in our DFT code (72 atoms): 34 s on 8 vCPUs (AMD EPYC).", "HSE06 band edges of the host in our DFT code (2 atoms): 5 s on 16 vCPUs (AMD EPYC).", "HSE06 relaxation, with a search for lower states, in our DFT code, 3 runs (72 atoms): 13 to 24 s each on one H200.", "DD-RSH-CAM single point, with a search for lower states, in our DFT code (72 atoms): 107 s on 8 vCPUs (AMD EPYC).", "DD-RSH-CAM relaxation, with a search for lower states, in our DFT code (72 atoms): 48 s on 8 vCPUs (AMD EPYC).", "DD-RSH-CAM band edges of the host in our DFT code (2 atoms): 7 s on 16 vCPUs (AMD EPYC).", "DD-RSH-CAM relaxation, with a search for lower states, in our DFT code, 3 runs (72 atoms): 29 to 35 s each on one H200.", "HSE06 single point of a reference in our DFT code, 2 runs (1 to 4 atoms): 16 to 25 s each on 8 vCPUs (AMD EPYC).", "r²SCAN single point, with a search for lower states, in our DFT code, 2 runs (72 atoms): 24 to 38 s each on 8 vCPUs (AMD EPYC).", "r²SCAN single point of a reference in our DFT code, 2 runs (1 to 4 atoms): 5 s each on 8 vCPUs (AMD EPYC)."]}